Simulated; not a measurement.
{"formula": "CoGaAl2", "space_group": "Cmcm", "property": "relaxed structure and formation energy", "method": {"name": "r²SCAN", "program": "dft", "known_error": "On magnetic metals in our tests, it missed measured formation enthalpies by 0.08 eV per atom and volumes by 2% on average. Its competing phases and elements may have used one too. Put on one zero, their energies agreed within 0.13 meV per atom in nine of ten, but about one magnetic run in fifty ended in another state."}, "notes": ["A learned potential took the relaxation's first steps, and DFT finished it. No distortion of lower symmetry was looked for, except any that an order of spins or orbitals brings, so the crystal may be unstable against one.", "The hull is built from a list of measured and predicted phases of these elements, in the same method. Most of those were relaxed by a learned potential and then loosely by DFT, which in a few left the potential's cell as it was.", "In our tests the cohesive energies of 22 transition metals missed by 0.4 eV per atom on average, and a compound carries its elements' errors in proportion.", "The states at the Fermi level are averaged over about 0.1 eV.", "The formation energy is relative to ferromagnetic fcc Co (lower in r²SCAN than its usual form), α-Ga and fcc Al.", "Our list of phases has no other structure of this formula, so none was compared.", "r²SCAN puts the magnetic metals Cr, Fe and Co too low in energy beside many of their compounds, so one that has been made can seem unstable, most of all where that element is among its competing phases. In our tests, the formation energies of CoSb, Co₂P, Zr₂Co, HfCo₂, FeGe, FeSi and Cr₃Si lay about 0.1 to 0.2 eV per atom above measured ones, but those of Pt's alloys with Cr or Fe (CrPt₃, FePt, FePt₃ and Fe₃Pt) lay about as far below.", "r²SCAN can give a metal moments that are too large, or that the real one lacks, and can choose the wrong order."], "structure": {"cell": {"a": 2.981, "b": 9.181, "c": 8.095}, "sites": [["Co", "4c", 0, 0.2416, 0.25], ["Ga", "4c", 0, 0.957, 0.25], ["Al", "8f", 0, 0.3613, 0.5431]], "relaxed_in": "r²SCAN", "before_relaxation": {"source": "a calculated one from the Alexandria database", "space_group": "Cmcm", "cell": {"a": 3.181, "b": 9.105, "c": 7.937}, "sites": [["Co", "4c", 0, 0.2405, 0.25], ["Ga", "4c", 0, 0.955, 0.25], ["Al", "8f", 0, 0.3587, 0.5462]]}}, "values": {"formation_energy_eV_per_atom": -0.23, "energy_above_hull_meV_per_atom": 98, "cohesive_energy_eV_per_atom": 3.92, "band_gap_eV": 0.0, "states_at_fermi_level_per_eV_per_atom": 0.19, "unenhanced_sommerfeld_coefficient_mJ_per_K2_per_mol_of_atoms": 0.44, "density_g_per_cm3": 5.48, "volume_Å3_per_atom": 13.85, "magnetic_order": "antiferromagnetic", "kind_of_order_is_decided_in_this_method": true, "net_moment_μB_per_formula_unit": 0.0, "dimensions_of_bonding": 3, "is_polar": false, "nearest_neighbours_Å": {"Co–Al": 2.43, "Co–Ga": 2.48}, "neighbours": {"Co": "6 Al (4 at 2.43 and 2 at 2.61 Å) and 3 Ga (2 at 2.48 and 1 at 2.61 Å)", "Ga": "3 Co (2 at 2.48 and 1 at 2.61 Å), 8 Al (4 at 2.79 and 4 at 2.94 Å) and 2 Ga at 2.98 Å", "Al": "3 Co (2 at 2.43 and 1 at 2.61 Å), 5 Al (2 at 2.62, 1 at 2.64 and 2 at 2.98 Å) and 4 Ga (2 at 2.79 and 2 at 2.94 Å)"}, "shortest_distances_of_other_pairs_Å": {"Co–Co": 2.98}, "lowest_mixture_of_other_formulas": [{"formula": "Co2Al5", "space_group": "P6_3/mmc", "share_of_atoms": 0.583, "formation_energy_eV_per_atom": -0.408, "structure_is_from": "the Materials Project"}, {"formula": "Ga", "share_of_atoms": 0.25}, {"formula": "CoAl", "space_group": "Pm-3m", "share_of_atoms": 0.167, "formation_energy_eV_per_atom": -0.537, "structure_is_from": "the Materials Project"}], "energy_above_that_mixture_meV_per_atom": 98}, "notes_on_the_results": {"notes": ["Its electrons could fill whole bands, but these overlap the next by at least 0.95 eV."]}, "run_times": {"relaxation_and_ground_state": ["The learned potential PET-OMat, first guess at the structure, which DFT may not use (8 atoms): 6 s on 4 vCPUs (Intel Xeon).", "r²SCAN single point, 7 runs (8 atoms): from 8 s (288 k-points, light settings) to 22 s (384 k-points, spin-polarised, light settings) on 4 vCPUs (AMD EPYC), summing to 1.8 min.", "r²SCAN single point, 12 runs (spin-polarised): from 7 s (16 atoms, 144 k-points, light settings) to 25 s (32 atoms, 96 k-points, light settings) on 16 vCPUs (AMD EPYC), summing to 2.6 min.", "r²SCAN relaxation, 2 runs (8 atoms, spin-polarised): 13 s (324 k-points, 8 steps) and 21 s (768 k-points, 5 steps) on 16 vCPUs (AMD EPYC).", "r²SCAN single point with band energies (8 atoms, 768 k-points, bands at 318 k-points, spin-polarised): 34 s on 16 vCPUs (AMD EPYC).", "Together these used 67 vCPU-minutes."]}}